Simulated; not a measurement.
{"formula": "Mn3CrS8", "space_group": "R-3m", "property": "relaxed structure and formation energy", "method": {"name": "r²SCAN+rVV10", "program": "dft", "known_error": "On layered crystals in our tests, it missed measured formation enthalpies by 0.08 eV per atom and volumes by 1.9% on average. Its competing phases and elements may have used any of our builds. Put on one zero, their energies agreed within 0.13 meV per atom in nine of ten, but about one magnetic run in fifty ended in another state."}, "notes": ["A learned potential took the relaxation's first steps, and DFT finished it. No distortion of lower symmetry was looked for, except any that an order of spins or orbitals brings, so the crystal may be unstable against one.", "The hull is built from a list of measured and predicted phases of these elements, in the same method. Most of those were relaxed by a learned potential and then loosely by DFT, which in a few left the potential's cell as it was.", "In our tests the cohesive energies of 22 transition metals missed by 0.4 eV per atom on average, and a compound carries its elements' errors in proportion.", "The states at the Fermi level are averaged over about 0.1 eV.", "A label such as S1 counts that element's sites, in the structure's order.", "Our list of phases has no other structure of this formula, so none was compared.", "Without a U, r²SCAN+rVV10 can turn an insulating sulfide or selenide with moments into a metal, as r²SCAN did GaV₄S₈ in our tests, though most such metals had no gap in HSE06 either.", "r²SCAN+rVV10 can give a metal moments that are too large, or that the real one lacks, and can choose the wrong order."], "caution": "Some of these results are doubtful; see the notes after them.", "structure": {"cell": {"a": 6.585, "c": 17.517}, "sites": [["Mn", "9d", 0.5, 0, 0.5], ["Cr", "3b", 0, 0, 0.5], ["S", "6c", 0, 0, 0.2435], ["S", "18h", 0.1645, 0.8355, 0.0891]], "relaxed_in": "r²SCAN+rVV10", "before_relaxation": {"source": "a calculated one from the Alexandria database", "space_group": "R-3m", "cell": {"a": 6.663, "c": 19.188}, "sites": [["Mn", "9d", 0.5, 0, 0.5], ["Cr", "3b", 0, 0, 0.5], ["S", "6c", 0, 0, 0.2362], ["S", "18h", 0.1651, 0.8349, 0.0967]]}}, "values": {"formation_energy_eV_per_atom": -0.789, "energy_above_hull_meV_per_atom": 36, "cohesive_energy_eV_per_atom": 4.02, "band_gap_eV": 0.0, "states_at_fermi_level_per_eV_per_atom": 0.24, "unenhanced_sommerfeld_coefficient_mJ_per_K2_per_mol_of_atoms": 0.58, "density_g_per_cm3": 3.58, "volume_Å3_per_atom": 18.27, "magnetic_order": "antiferromagnetic", "kind_of_order_is_decided_in_this_method": false, "net_moment_μB_per_formula_unit": 0.0, "dimensions_of_bonding": 2, "is_polar": false, "nearest_neighbours_Å": {"Mn–S": 2.33, "Cr–S": 2.36}, "neighbours": {"Mn": "6 S at 2.33 Å [MnS₆ octahedron]", "Cr": "6 S at 2.36 Å [CrS₆ octahedron]", "S1": "3 Mn at 2.33 Å", "S2": "2 Mn at 2.33 Å and 1 Cr at 2.36 Å"}, "shortest_distances_of_other_pairs_Å": {"Mn–Mn": 3.29, "Mn–Cr": 3.29}, "lowest_mixture_of_other_formulas": [{"formula": "MnS2", "space_group": "P-3m1", "share_of_atoms": 0.625, "formation_energy_eV_per_atom": -0.8, "structure_is_by_analogy": true}, {"formula": "MnCr2S4", "space_group": "Fd-3m", "share_of_atoms": 0.292, "formation_energy_eV_per_atom": -1.112, "structure_is_from": "the Materials Project"}, {"formula": "S", "share_of_atoms": 0.083}], "energy_above_that_mixture_meV_per_atom": 36}, "notes_on_the_results": {"notes": ["Through its 6 S, Mn shares edges with 4 Mn and 2 Cr. Through its 6 S, Cr shares edges with 6 Mn.", "The strongest bonds, judged by their lengths, form layers, and the shortest contact between those is S–S at 3.64 Å.", "The formation energy is relative to antiferromagnetic δ-Mn (lower in r²SCAN+rVV10 than its usual form), antiferromagnetic bcc Cr and orthorhombic S₈.", "The magnetic order is undecided, since the lowest states are too close to rank with confidence.", "In its magnetic order, a distortion strains the crystal by up to 1.0% and shifts atoms by up to 0.06 Å, which is averaged out in the structure that is given. Before that averaging, Cr has 6 S at 2.34 to 2.38 Å.", "Its Fermi level lies about 0.5 eV below a gap of about 0.4 eV, with 4 holes between them for every 48 atoms."]}, "run_times": {"relaxation_and_ground_state": ["The learned potential PET-OMat, first guess at the structure, which DFT may not use (12 atoms): 10 s on 4 vCPUs (Intel Xeon).", "r²SCAN+rVV10 single point (12 atoms, 50 k-points, spin-polarised): 13 s on 4 vCPUs (AMD EPYC).", "r²SCAN+rVV10 single point, 18 runs (spin-polarised, light settings): from 5 s (12 atoms, 6×6×6 k-mesh) to 30 s (48 atoms, 64 k-points) on 16 vCPUs (AMD EPYC), summing to 3.9 min.", "r²SCAN+rVV10 relaxation, 10 runs (spin-polarised): from 16 s (12 atoms, 6×6×6 k-mesh, 5 steps) to 1.8 min (48 atoms, 128 k-points, 5 steps) on 16 vCPUs (AMD EPYC), summing to 8.1 min.", "r²SCAN+rVV10 single point with band energies (48 atoms, 128 k-points, bands at 97 k-points, spin-polarised): 3.5 min on 16 vCPUs (AMD EPYC).", "Together these used 4.2 vCPU-hours."]}}